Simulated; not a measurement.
{"series": "Capture at the levels of Ga_Ge–N_Ge in germanium", "what_changes": "the charge", "about": "These values are gathered from the members' own records, and the series may have further members that aren't given here. A pair of members is compared in the methods that have both. The methods disagree on it if two put it in opposite orders, each by more than any stated margin, and it's otherwise too close to tell if one is within that margin. Signs are counted likewise. A percentage is null where the mean size is within the margin. Agreement between methods doesn't show that they're right.", "quantities": [{"quantity": "the level above the valence band, in eV", "methods_and_checks": ["DFT, in supercells of 120 to 224 sites, with the screened hybrid HSE06, r²SCAN with 1/ε∞ of exact exchange (DD-r²SCAN), the middle-range hybrid HISS and plain r²SCAN. Each has its own band edges and its own curves, along the line between the two charges' minima. A small v is a vacancy. HSE06's levels passed their lab check, missing 55 measured ones, mostly in Si, Ge and GaN, by 0.13 eV on average (10% of the gap), while HISS's and r²SCAN's failed it. HSE06's differences within a host missed by 0.14 eV, nearly their own mean size, its only three in oxides were about 0.4 eV too shallow, and no gate oxide or silicon nitride was checked."], "members": [{"member": "(0/-1)", "note": "Its own record has further notes.", "HSE06": 0.64, "DD-r²SCAN": 0.53, "HISS": 0.9}, {"member": "(-1/-2)", "note": "Its own record has further notes.", "HSE06": 0.72, "DD-r²SCAN": 0.65, "HISS": 0.73}], "agreement": {"all methods": {"on_each_member's_sign": {"disagree": 0}, "on_each_pair's_order": {"agree": 0}}, "DD-r²SCAN against HSE06": {"on_each_member's_sign": {"disagree": 0}, "on_each_pair's_order": {"disagree": 0}, "mean_difference": -0.09, "mean_absolute_difference_as_percent_of_the_mean_size": 13.2, "mean_absolute_difference_in_changes_between_members_as_percent_of_their_mean_size": 50.0}, "HISS against HSE06": {"on_each_member's_sign": {"disagree": 0}, "on_each_pair's_order": {"agree": 0}, "mean_difference": 0.135, "mean_absolute_difference_as_percent_of_the_mean_size": 19.9, "mean_absolute_difference_in_changes_between_members_as_percent_of_their_mean_size": 312.5}}}, {"quantity": "the mean of the two charges' relaxation energies, in eV", "methods_and_checks": ["DFT, in supercells of 120 to 224 sites, with the screened hybrid HSE06, r²SCAN with 1/ε∞ of exact exchange (DD-r²SCAN), the middle-range hybrid HISS and plain r²SCAN. Each has its own band edges and its own curves, along the line between the two charges' minima. A small v is a vacancy. These missed their lab check: 20 in HSE06, mostly in GaN, were too large by 0.17 eV on average (53% of their mean), as an offset and not a factor, though changes within a host were good to 28%."], "members": [{"member": "(0/-1)", "note": "Its own record has further notes."}, {"member": "(-1/-2)", "note": "Its own record has further notes. HSE06's, DD-r²SCAN's and HISS's rest on an extended curve."}]}, {"quantity": "the classical barrier to capturing an electron, in eV, where the level is in the gap and the curves give one under 2.5", "methods_and_checks": ["DFT, in supercells of 120 to 224 sites, with the screened hybrid HSE06, r²SCAN with 1/ε∞ of exact exchange (DD-r²SCAN), the middle-range hybrid HISS and plain r²SCAN. Each has its own band edges and its own curves, along the line between the two charges' minima. A small v is a vacancy. These missed their lab check: half of 16 in HSE06 were 0.12 to 2.3 eV where the measured activation energy is under 0.09, so a high one doesn't show that the real capture is slow."], "members": [{"member": "(0/-1)", "note": "Its own record has further notes. HSE06's and HISS's rest on an extended curve."}, {"member": "(-1/-2)", "note": "Its own record has further notes.", "HISS": 0.04}]}, {"quantity": "the classical barrier to capturing a hole, in eV, where the level is in the gap and the curves give one under 2.5", "methods_and_checks": ["DFT, in supercells of 120 to 224 sites, with the screened hybrid HSE06, r²SCAN with 1/ε∞ of exact exchange (DD-r²SCAN), the middle-range hybrid HISS and plain r²SCAN. Each has its own band edges and its own curves, along the line between the two charges' minima. A small v is a vacancy. These missed their lab check: half of 16 in HSE06 were 0.12 to 2.3 eV where the measured activation energy is under 0.09, so a high one doesn't show that the real capture is slow."], "members": [{"member": "(0/-1)", "note": "Its own record has further notes. DD-r²SCAN's rests on an extended curve."}, {"member": "(-1/-2)", "note": "Its own record has further notes. HSE06's, DD-r²SCAN's and HISS's rest on an extended curve.", "HSE06": 0.07, "DD-r²SCAN": 0.05}]}]}